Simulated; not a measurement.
{"formula": "Sr2LaMoO6", "space_group": "P2_1/c", "property": "effective masses", "method": {"name": "r²SCAN+U without spin–orbit coupling or phonons, as the bare bands' conductivity masses, averaged over each edge's carriers at 300 K", "program": "The DFT code and BoltzTraP2 26.3.1"}, "notes": ["A carrier's mass is the harmonic mean over directions.", "The distance to the next band is the least at one k-point, among the states within 0.1 eV of the edge.", "The masses are averaged over magnetic domains.", "The moments are held in their order, which a real crystal may have lost at 300 K. Another order, even of nearly the same energy, can halve or double a heavy mass.", "Values are capped at 50 mₑ. A heavier mass is only rough, and the interpolation's noise can make it far too light.", "These masses can depend strongly on the U, and with the same U two codes differed by a quarter in one of our tests. Real carriers in such a crystal may hop as small polarons, which are left out.", "The remaining notes are on the crystal's structure and ground state.", "The gap in r²SCAN+U may be too narrow, but a U on Mo or W can also open a gap in a crystal that is really a metal.", "r²SCAN+U can choose the wrong magnetic order, or give one to a crystal that really has none.", "A U can give moments to a compound with one d electron that really has none, as it does the metal SrVO₃, and VO₂, whose ions really pair."], "caution": "Some of these results are doubtful; see the notes after them.", "values": {"electron_mass_mₑ": 1.5, "electron_masses_by_direction_mₑ": {"normal to the ab plane": 1.0, "along b": 1.8, "along a": 1.9}, "electron_density_of_states_mass_mₑ": 2.4, "effective_density_of_conduction_states_at_300_K_per_cm3": 9.4e+19, "distance_to_the_next_conduction_band_of_its_spin_eV": 0.02, "hole_mass_mₑ": 6.4, "hole_masses_by_direction_mₑ": {"along b": 4.3, "at 3° from a": 4.6, "at 3° from the normal to the ab plane": "over 50"}, "hole_density_of_states_mass_mₑ": 8.9, "effective_density_of_valence_states_at_300_K_per_cm3": 6.6e+20, "distance_to_the_next_valence_band_of_its_spin_eV": 0.0}, "structure": {"cell": {"a": 5.903, "b": 6.074, "c": 10.156, "beta": 125.03}, "sites": [["Sr", "4e", 0.2688, 0.0461, 0.749], ["La", "2a", 0, 0, 0], ["Mo", "2d", 0.5, 0, 0.5], ["O", "4e", 0.1809, 0.0362, 0.2827], ["O", "4e", 0.281, 0.6928, 0.0503], ["O", "4e", 0.3756, 0.2311, 0.0623]], "relaxed_in": "r²SCAN+U (U = 2.7 eV on Mo)", "starting_structure": "a calculated one from the Alexandria database"}, "ground_state": {"method": "r²SCAN+U", "program": "dft", "energy_above_hull_meV_per_atom": 47, "magnetic_order": "antiferromagnetic"}, "notes_on_the_results": {"notes": ["Holes: 4.34 mₑ along b, 4.57 at 3° from a and 60 at 3° from the normal to the ab plane, with a harmonic mean of 6.44. Their density-of-states mass, with all bands and valleys, is 8.88 mₑ. At the edge's own wavevector, the next band of its spin lies 0.04 eV lower. Among the states within 0.1 eV of the edge, that vertical distance falls to zero.", "The magnetic cell is twice as large as the crystal's primitive cell. That folds the bands, so the next band can be the same one, brought from another wavevector."], "on_the_method": {"known_error": "We have no test on magnets or on bands as narrow as its holes', whose masses depend strongly on the functional and the U, and whose real carriers often hop as small polarons."}}, "run_times": {"this_property": ["r²SCAN+U single point with band energies, 5 runs (40 atoms, 75 k-points, spin-polarised): from 78 s (bands at 50 k-points) to 5.5 min (bands at 320 k-points) on 16 vCPUs (AMD EPYC), summing to 18 min.", "BoltzTraP2, band interpolation and Boltzmann transport (40 atoms, 12 bands, 571 irreducible k-points): 9 s on 4 vCPUs (AMD EPYC).", "Together these used 4.9 vCPU-hours."]}}